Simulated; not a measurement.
{"formula": "Eu2BN2I", "space_group": "P2_1/m", "property": "band gap and magnetic moments under pressure", "method": {"name": "r²SCAN, from cells of slightly less and more volume with the shape and atoms relaxed, at 0 K", "program": "dft", "known_error": "In our tests of r²SCAN on nine mostly stiff crystals without moments, the gap's dE/d ln V was on average 1.0 eV from the measured one and its dE/dP 7 meV per GPa, though a soft crystal's error per GPa can be many times that, and those tests say nothing of a magnet's slopes."}, "notes": ["The remaining notes are on the crystal's structure and ground state.", "r²SCAN can make the volume of a compound of divalent Eu 5% too small.", "r²SCAN puts europium's filled 4f states too high, so the real gap may be much wider than r²SCAN's.", "The ground state's two gaps alone don't show whether spin–orbit coupling has inverted the bands.", "With spin–orbit coupling a gap in r²SCAN is usually too narrow, unless the bands are inverted, so it needn't be nearer the real one than the gap without.", "r²SCAN can choose the wrong magnetic order, or give one to a crystal that really has none."], "caution": "Some of these results are doubtful; see the notes after them.", "values": {"gap_slope_with_pressure_meV_per_GPa": 46.3, "gap_slope_with_log_volume_eV": -1.73, "least_direct_gap_slope_with_log_volume_eV": -2.1, "log_moment_slope_with_log_volume": 0.01, "hydrostatic_bulk_modulus_GPa": 37.4}, "structure": {"cell": {"a": 10.22, "b": 4.117, "c": 13.045, "beta": 91.71}, "sites": [["Eu", "2e", 0.0782, 0.25, 0.4029], ["Eu", "2e", 0.1953, 0.25, 0.8858], ["Eu", "2e", 0.6015, 0.25, 0.3258], ["Eu", "2e", 0.6551, 0.25, 0.8659], ["B", "2e", 0.1619, 0.25, 0.648], ["B", "2e", 0.5801, 0.25, 0.102], ["N", "2e", 0.0524, 0.25, 0.5892], ["N", "2e", 0.2712, 0.25, 0.7081], ["N", "2e", 0.4743, 0.25, 0.1604], ["N", "2e", 0.6927, 0.25, 0.0516], ["I", "2e", 0.076, 0.25, 0.1417], ["I", "2e", 0.6527, 0.25, 0.5951]], "relaxed_in": "r²SCAN", "starting_structure": "a calculated one from the Materials Project"}, "ground_state": {"method": "r²SCAN", "program": "dft", "energy_above_hull_meV_per_atom": 0, "band_gap_eV": 0.37, "band_gap_with_spin_orbit_eV": 0.17, "magnetic_order": "ferromagnetic"}, "notes_on_the_results": {"notes": ["With 1% less and more volume (steps of 0.01 in ln V), and the shape and atoms relaxed, in the same magnetic order, the pressure changes by +0.38 and −0.36 GPa, which is a bulk modulus of 37.4 GPa. Each 1% of volume changes a by 0.33%, b by 0.25% and c by 0.43%, and the angles too.", "The r²SCAN gap changes by +18 meV when squeezed and by −17 meV when stretched, so dE/d ln V is −1.73 eV and dE/dP is 46.3 meV per GPa.", "The least direct gap changes by +21 meV when squeezed and by −21 meV when stretched, so its dE/d ln V is −2.10 eV and its dE/dP is 56.1 meV per GPa.", "The integral of the spin density's size, which is 2.38 μB per atom, changes by −0.01% when squeezed and by +0.01% when stretched, so d ln m/d ln V is 0.01. The net moment doesn't change.", "Spin–orbit coupling more than halves the gap in r²SCAN, so these values, which leave it out, may be far off."]}, "run_times": {"this_property": ["r²SCAN relaxation in a fixed cell, 9 runs (24 atoms, 84 k-points, spin-polarised): from 65 s (2 steps) to 2.5 min (5 steps) on 16 vCPUs (AMD EPYC), summing to 15 min.", "r²SCAN single point with band energies, 3 runs (24 atoms, 84 k-points, bands at 53 k-points, spin-polarised): 68 to 74 s each on 16 vCPUs (AMD EPYC), summing to 3.5 min.", "Together these used 4.8 vCPU-hours."]}}